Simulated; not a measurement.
{"formula": "CaLa2CoO6", "space_group": "P2_1/c", "property": "magnetic ground state among collinear orders", "method": {"name": "r²SCAN+U (U = 2.3 eV on Co)", "program": "dft", "known_error": "On oxides and halides with a U in our tests, it told rightly whether a magnet has a net moment or is an antiferromagnet in 158 of 184, missed measured ordered moments by 0.3 μB on average, and gave an order to 10 of 11 that really have none. Its competing phases and elements may have used any of our builds. Put on one zero, their energies agreed within 0.13 meV per atom in nine of ten, but about one magnetic run in fifty ended in another state."}, "notes": ["The moments are spins alone, and a site's is that within a sphere whose radius is about 0.4 of its atom's shortest bond.", "In our tests on oxides, the gap in r²SCAN with a U missed measured ones by 0.5 eV on average, and was about as often too wide as too narrow."], "caution": "Some of these results are doubtful; see the notes after them.", "values": {"magnetic_order": "ferromagnetic", "kind_of_order_is_decided_in_this_method": false, "net_moment_μB_per_formula_unit": 1.0, "magnetisation_T": 0.091, "site_moments_μB": {"Co": 1.03}, "list_of_orders": [{"order": "parallel spins", "energy_meV_per_magnetic_atom": 0}, {"order": "spins opposed in all of the Co–Co pairs at 5.62 Å, none at 5.64 Å and none at 5.72 Å", "energy_meV_per_magnetic_atom": 0.1}, {"order": "spins opposed in none of the Co–Co pairs at 5.62 Å, half at 5.64 Å and none at 5.72 Å", "energy_meV_per_magnetic_atom": 0.1}, {"order": "spins opposed in all of the Co–Co pairs at 5.62 Å, half at 5.64 Å and none at 5.72 Å", "energy_meV_per_magnetic_atom": 0.2}]}, "structure": {"cell": {"a": 5.622, "b": 5.716, "c": 9.727, "beta": 124.57}, "sites": [["Ca", "2a", 0, 0, 0], ["La", "4e", 0.2626, 0.0444, 0.7504], ["Co", "2d", 0.5, 0, 0.5], ["O", "4e", 0.1824, 0.0287, 0.2733], ["O", "4e", 0.2786, 0.6882, 0.0465], ["O", "4e", 0.3678, 0.2304, 0.0521]], "relaxed_in": "r²SCAN+U (U = 2.3 eV on Co)", "starting_structure": "a calculated one from the Open Quantum Materials Database"}, "ground_state": {"method": "r²SCAN+U", "program": "dft", "energy_above_hull_meV_per_atom": 36}, "notes_on_the_results": {"notes": ["By their coarse meshes of k-points, the list's energies can be several meV off.", "The lowest orders that were compared lie within 1 meV per magnetic atom of each other, so in this method the crystal would order only below about 10 K, if at all, unless other pairs of spins couple more strongly.", "The magnetic order is undecided, since the lowest states are too close to rank with confidence. One of them has opposed spins and no net moment, and the values are for another.", "This is the lowest state found from 14 collinear starts. The list's distances and energies, per Co, are from rougher runs with fewer k-points, on the structure relaxed from parallel spins. With the full k-points, and relaxed only where that promised a gain, the best other state lies 0.1 meV per Co higher. The gap depends on the order: in r²SCAN+U and on the same k-points, another state, with opposed spins and no net moment, has a gap that is 0.06 eV wider. The list leaves out further states, from +0.2 up.", "The electrons with a U may settle in several states, and this is the lowest that a search found in this cell. With parallel spins, the high-spin state, with moments of up to 3.3 μB, lies 90 meV per atom higher."]}}